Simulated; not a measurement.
{"formula": "NaBiMgS3", "space_group": "P2_1/m", "property": "band gap", "method": {"name": "HSE06, without phonons or spin–orbit coupling, but for the values that name the coupling", "program": "dft", "known_error": "In our tests on 56 compounds of Tl, Pb or Bi, HSE06 without spin–orbit coupling missed the measured gap by 0.5 eV on average, and was usually too wide."}, "notes": ["The change that spin–orbit coupling makes to the gap is from HSE06 made self-consistent with it.", "In our tests on 16 gaps under 4 eV, HSE06 with the coupling was 0.2 eV narrower than measured on average, and it can be 1 eV narrower in an ionic crystal.", "Coordinates of k are in the reciprocal axes of the conventional cell."], "values": {"band_gap_eV": 2.42, "gap_type": "direct", "valence_top_at": "zone-boundary point k = (0, 0, 0.5)", "conduction_bottom_at": "zone-boundary point k = (0, 0, 0.5)", "least_direct_gap_eV": 2.42, "band_gap_with_spin_orbit_eV": 1.66, "least_direct_gap_with_spin_orbit_eV": 1.66}, "structure": {"cell": {"a": 6.8, "b": 3.913, "c": 9.718, "beta": 90.59}, "sites": [["Na", "2e", 0.0831, 0.25, 0.181], ["Bi", "2e", 0.4075, 0.25, 0.8254], ["Mg", "2e", 0.7541, 0.25, 0.4962], ["S", "2e", 0.0929, 0.25, 0.6429], ["S", "2e", 0.4215, 0.25, 0.3528], ["S", "2e", 0.7474, 0.25, 0.0057]], "relaxed_in": "r²SCAN", "starting_structure": "a calculated one from the Alexandria database"}, "ground_state": {"method": "r²SCAN", "program": "dft", "energy_above_hull_meV_per_atom": 34, "band_gap_eV": 2.1, "band_gap_with_spin_orbit_eV": 1.37, "magnetic_order": "none"}, "run_times": {"this_property": ["HSE06 single point with band energies, 2 runs (12 atoms): 15 s (18 k-points, bands at 2 k-points) and 25 s (36 k-points, bands at 5 k-points) on 16 vCPUs (Intel Xeon).", "HSE06+SOC single point with band energies (12 atoms, 18 k-points, bands at 2 k-points): 69 s on 16 vCPUs (Intel Xeon).", "Together these used 29 vCPU-minutes."]}}